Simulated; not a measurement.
{"formula": "PdPt3Ge4", "space_group": "Pm", "property": "electric field gradients and quadrupole couplings", "method": {"name": "r²SCAN", "program": "our DFT code", "known_error": "These runs use's own PAW data, which differ from the ground state's."}, "notes": ["The gradients are for atoms at rest. Vzz is the tensor's principal value of largest size. A coupling is the size of eQVzz/h, for the isotope's tabulated quadrupole moment Q (Stone, IAEA, INDC(NDS)-0833, 2021). A site's number counts its element's sites in the structure's order.", "Spin–orbit coupling is left out, which can move the gradients at and beside Pt. In our tests it moved some heavy elements' by next to nothing, and Bi's in Bi₂Se₃ by over half."], "caution": "Some of these results are doubtful; see the notes after them.", "values": {"sites": {"Pd": {"Vzz_1e21_V_per_m2": 2.67, "asymmetry": 0.77, "isotope": "105Pd", "quadrupole_coupling_size_MHz": 42.6, "highest_NQR_line_MHz": 11.7}, "Pt1": {"Vzz_1e21_V_per_m2": 6.85, "asymmetry": 0.33, "Vzz_axis": "along b"}, "Pt2": {"Vzz_1e21_V_per_m2": 5.21, "asymmetry": 0.13, "Vzz_axis": "along b"}, "Pt3": {"Vzz_1e21_V_per_m2": 6.09, "asymmetry": 0.29, "Vzz_axis": "along b"}, "Ge1": {"Vzz_1e21_V_per_m2": -7.19, "asymmetry": 0.87, "isotope": "73Ge", "quadrupole_coupling_size_MHz": 34.1, "highest_NQR_line_MHz": 5.32}, "Ge2": {"Vzz_1e21_V_per_m2": -6.41, "asymmetry": 0.91, "isotope": "73Ge", "quadrupole_coupling_size_MHz": 30.4, "highest_NQR_line_MHz": 4.71}, "Ge3": {"Vzz_1e21_V_per_m2": -7.93, "asymmetry": 0.98, "isotope": "73Ge", "quadrupole_coupling_size_MHz": 37.6, "highest_NQR_line_MHz": 5.74}, "Ge4": {"Vzz_1e21_V_per_m2": -7.5, "asymmetry": 0.77, "isotope": "73Ge", "quadrupole_coupling_size_MHz": 35.6, "highest_NQR_line_MHz": 5.63}}}, "structure": {"cell": {"a": 5.767, "b": 3.683, "c": 6.165, "beta": 90.08}, "sites": [["Pd", "1a", 0, 0, 0], ["Pt", "1a", 0.4988, 0, 0.1097], ["Pt", "1b", 0.5003, 0.5, 0.4996], ["Pt", "1b", 1.0015, 0.5, 0.6155], ["Ge", "1a", 0.1873, 0, 0.3913], ["Ge", "1a", 0.6888, 0, 0.7205], ["Ge", "1b", 0.3148, 0.5, 0.8911], ["Ge", "1b", 0.8092, 0.5, 0.2208]], "relaxed_in": "r²SCAN", "starting_structure": "a calculated one from the Open Quantum Materials Database"}, "ground_state": {"method": "r²SCAN", "program": "our DFT code", "energy_above_hull_meV_per_atom": 0, "magnetic_order": "none"}, "notes_on_the_results": {"notes": ["By Löwdin's projections in our DFT code, Pt1's d orbitals hold 8.95 electrons, and dxy + dx²−y² − (dxz + dyz)/2 − dz² is −0.01, with z along the axis of Vzz; Pt2's d orbitals hold 8.96 electrons, and dxy + dx²−y² − (dxz + dyz)/2 − dz² is −0.02, with z along the axis of Vzz; Pt3's d orbitals hold 8.97 electrons, and dxy + dx²−y² − (dxz + dyz)/2 − dz² is −0.02, with z along the axis of Vzz. These counts move charge from anions to cations, so they compare only between sites with like neighbours, and to about 0.03 electron. A positive imbalance makes Vzz more positive, but uneven p orbitals, which aren't counted, often outweigh it.", "The gradient at Pd, Pt1, Pt2 and Pt3 is what is left of large parts that cancel. In our repeats of gradients over 0.3 × 10²¹ V/m² that passed our other checks, our DFT code's and VASP's sizes differed by over a quarter at 3 of 36 sites of Pd.", "At Pd, Ge1, Ge2, Ge3 and Ge4, a coarser mesh of k-points may change the gradient by up to a quarter, or by 0.04 × 10²¹ V/m² where it is small.", "We haven't compared a gradient at Pt1, Pt2 and Pt3 with measurement, so the known error doesn't cover it.", "Where the asymmetry is near 1, Vzz's sign and axis say little."]}, "run_times": {"this_property": ["Our DFT code, r²SCAN single point with electric field gradients (8 atoms, 2,912 k-points): 93 s on 16 vCPUs (Intel Xeon).", "Our DFT code, r²SCAN single point with electric field gradients on a coarser k-mesh as a check (8 atoms, 1,456 k-points): 2.4 min on 4 vCPUs (Intel Xeon).", "Our DFT code, r²SCAN single point (8 atoms, 640 k-points): 28 s on 16 vCPUs (AMD EPYC).", "Together these used 42 vCPU-minutes."]}}